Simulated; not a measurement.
{"formula": "Na2Mg2NiH6", "space_group": "Pnma", "property": "doping limits", "method": {"name": "r²SCAN supercells of the charged native defects, at one k-point, corrected for their size, and set against HSE06's band edges", "program": "VASP 6.6.1, with our DFT code for the band edges and the permittivity, and pydefect 0.10.1 for the correction", "known_error": "Where two crystals' limits differed by 0.75 eV or more, the one with the lower value had reached the higher measured carrier density in 26 of 26 p-type pairs, mostly against three oxides, and 36 of 47 n-type ones, and in wide gaps the limits can be too hopeful by 0.7 eV or more."}, "notes": ["A limit is the Fermi level at which the first of these native defects costs nothing, and says nothing of whether a dopant dissolves or is shallow.", "The remaining notes are on the crystal's structure and ground state.", "The gap in r²SCAN is typically 20 to 30% too narrow, by our tests."], "structure": {"cell": {"a": 11.311, "b": 8.36, "c": 5.345}, "sites": [["Na", "4c", 0.1063, 0.25, 0.0447], ["Na", "4c", 0.3287, 0.25, 0.5648], ["Mg", "8d", 0.1272, 0.5077, 0.5635], ["Ni", "4c", 0.4998, 0.25, 0.9443], ["H", "4c", 0.132, 0.25, 0.4731], ["H", "4c", 0.4088, 0.25, 0.1653], ["H", "8d", 0.0217, 0.6035, 0.2664], ["H", "8d", 0.2234, 0.4843, 0.8711]], "relaxed_in": "r²SCAN", "starting_structure": "a measured one from the Crystallography Open Database"}, "values": {"host_band_gap_eV": 2.6, "p_type_limit_above_valence_band_eV": 0.37, "n_type_limit_below_conduction_band_eV": null, "growth_for_these_limits": "the one that needs the least gas", "are_only_lower_bounds": true}, "ground_state": {"method": "r²SCAN", "program": "our DFT code", "energy_above_hull_meV_per_atom": 0, "magnetic_order": "none"}, "notes_on_the_results": {"notes": ["The limits are from vacancies of Na, Mg, Ni and H; the vacancy of a whole NiH₄ group; interstitial Na, Mg, Ni and H; the antisites Na on Ni, Na on H, Mg on Na, Mg on Ni, Mg on H, Ni on Na, Ni on Mg, Ni on H, H on Na, H on Mg, H on Ni and Na on Mg. Of the sites of H, only three were calculated. Net charges are in brackets, with any spin. The elements' usual charges are no guide here, so each is taken with its electrons paired at growing charges of both signs, up to one that is too great for it, and beyond 4 only as far as its ions' full charges lead. One that involves only Na or Mg keeps its usual charge, though. Unpaired electrons are tried where one of those states has a level for them. A listed state needn't be the defect's stable one anywhere in the gap, and at a high charge may include carriers that the host traps beside it. High spins are tried on an added Ni atom, but seldom on those around a defect. A defect that rebuilds its bonds in a way that wasn't calculated may cost less, which would make a limit too hopeful. No group was calculated as an interstitial. The supercell has 88 atoms, and its images lie 9.9 Å apart. There, at one mean-value k-point, away from Γ, VASP relaxed 274 defect structures with PBEsol, and then, with r²SCAN, each defect's best at each charge that it held. A relaxation stops, often at its first step in the second functional, once it is predicted to gain under 4 meV more in the first or 8 meV in the second, and that gain is counted. One that runs out of steps may have up to 50 meV left. The size correction (after Kumagai and Oba) uses a static permittivity of 8.9 to 15.4 by axis.", "Aligned by the mean electrostatic potential, HSE06's valence-band top lies 0.54 eV below r²SCAN's, and its conduction-band bottom 0.09 eV above r²SCAN's, whose gap is 1.97 eV with the supercell's settings. In compounds of Ni, HSE06's gap may err either way, and the limits with it, which we haven't checked. The chemical potentials are bounded by the crystal's competing phases, calculated in our DFT code with r²SCAN at 0 K, and by H₂ at 1000 K and 1 bar, with free energies from CODATA and the NIST-JANAF tables. Any lower form of its own formula is ignored.", "p-type limit: 0.37 eV, counted from the valence-band top into the gap. With the Fermi level there, Mg on Na (+) and interstitial Na (+) cost nothing. This is with chemical potentials, counted from the elements at 0 K, of −0.13 eV for Na, −0.08 eV for Mg, −0.21 eV for Ni and −0.45 eV for H, in equilibrium with solid NaH from the Materials Project, solid Mg₂Ni from the Materials Project and solid MgNi₂ from the Materials Project. By these energies the crystal can't form from H₂ at 1000 K and 1 bar (−0.71 eV for H), so the growth that needs the least of that gas is taken, whether or not it is the best. For p-type doping it is usually the worst.", "In that growth, with the Fermi level at the valence-band top, the formation energies, in the order in which the donors would pin it, are −0.37 eV for Mg on Na (+), −0.37 eV for interstitial Na (+), −0.20 eV for the H vacancy (+), −0.36 eV for interstitial Mg (2+), −0.36 eV for Na on H (2+), −0.30 eV for Mg on H (3+), −0.02 eV for interstitial H (+), 0.20 eV for Mg on H (2+, spin 1/2), 0.37 eV for the NiH₄ vacancy (2+), 0.47 eV for Ni on H (2+, spin 1/2), 0.34 eV for Na on H (+, spin 1/2), 1.02 eV for interstitial Ni (2+), 1.13 eV for Mg on Ni (2+), 0.59 eV for Mg on H (+), 0.88 eV for Ni on H (+), 1.02 eV for interstitial Ni (+, spin 1/2), 1.21 eV for interstitial Mg (+, spin 1/2), 1.26 eV for the NiH₄ vacancy (+, spin 1/2), 1.30 eV for H on Ni (+), 4.27 eV for Ni on H (3+), 1.43 eV for Ni on Mg (+, spin 1/2), 1.54 eV for Na on Ni (+), 1.57 eV for Ni on Na (+) and 1.96 eV for Mg on Ni (+, spin 1/2). Where a defect costs more at a greater charge, by these energies it never takes that charge with the Fermi level in the gap. For a lower form of Ni on H (3+) there is only a rough estimate from PBEsol, by which it would pin the Fermi level later. Mg on Na (+) has 6 H at 2.10 to 2.61 Å, where Na had 6 H at 2.31 to 2.72 Å.", "n-type limit: not settled, since the whole cell rearranged around one form of H on Mg (3−), which might pin first. The structures that did settle put it at 0.77 eV or more, counted from the conduction-band bottom into the gap. With the Fermi level at that value, the Na vacancy (−) costs nothing. This is with chemical potentials, counted from the elements at 0 K, of −0.13 eV for Na, 0.00 eV for Mg, −0.37 eV for Ni and −0.45 eV for H, in equilibrium with elemental Mg, solid NaH from the Materials Project and solid Mg₂Ni from the Materials Project. By these energies the crystal can't form from H₂ at 1000 K and 1 bar (−0.71 eV for H), so the growth that needs the least of that gas is taken, whether or not it is the best. For p-type doping it is usually the worst.", "In that growth, with the Fermi level at the conduction-band bottom, the formation energies, in the order in which the acceptors would pin it, are −0.77 eV for the Na vacancy (−), −0.71 eV for Na on Mg (−), −0.91 eV for H on Na (2−), −0.78 eV for the Mg vacancy (2−), −0.19 eV for the H vacancy (−), −0.19 eV for interstitial H (−), −0.29 eV for H on Mg (3−), −0.03 eV for H on Mg (2−, spin 1/2), 0.37 eV for Ni on Mg (2−), 0.20 eV for H on Ni (−), 0.83 eV for Ni on Na (3−), 0.96 eV for the H vacancy (3−), 0.46 eV for the Mg vacancy (−, spin 1/2), 0.54 eV for Ni on Na (−), 1.14 eV for Ni on Na (2−, spin 1/2), 1.73 eV for the NiH₄ vacancy (3−, spin 1/2), 2.45 eV for the NiH₄ vacancy (4−), 1.90 eV for interstitial Ni (3−, spin 1/2), 1.42 eV for the NiH₄ vacancy (2−), 0.74 eV for H on Mg (−), 2.24 eV for Ni on H (3−), 0.79 eV for Ni on Mg (−, spin 1/2), 1.60 eV for interstitial Ni (2−), 3.22 eV for Mg on H (3−, spin 1), 2.74 eV for Mg on Ni (2−), 1.38 eV for Ni on H (−), 2.78 eV for Mg on H (2−, spin 1/2), 1.67 eV for the NiH₄ vacancy (−, spin 1/2), 2.21 eV for interstitial Ni (−, spin 1/2), 2.29 eV for Na on Ni (−), 2.46 eV for Mg on H (−) and 2.92 eV for Mg on Ni (−, spin 1/2). Where a defect costs more at a greater charge, by these energies it never takes that charge with the Fermi level in the gap. For Na on Ni (3−) and a lower form of Mg on H (3−, spin 1) there is only a rough estimate from PBEsol, by which each would pin the Fermi level later. Around the Na vacancy (−), its 6 nearest H (at first 2.28 to 2.52 Å away) move by up to 0.2 Å outwards.", "The Ni vacancy (2+), the Ni vacancy (+), the H vacancy (3+), the H vacancy (2+), the NiH₄ vacancy (4+), the NiH₄ vacancy (3+), interstitial Ni (4+), interstitial Ni (3+), interstitial H (3+), interstitial H (2+), Na on Ni (3+), Na on Ni (2+), Na on H (4+), Na on H (3+), Mg on Ni (4+), Mg on Ni (3+), Ni on Na (3+), Ni on Na (2+), Ni on Mg (2+), H on Na (2+), H on Na (+), H on Mg (+), H on Ni (3+) and H on Ni (2+) are left out, since each doesn't hold that charge here, and takes electrons from the valence band or from distant atoms. The Ni vacancy (2−), the Ni vacancy (−), interstitial Ni (4−), interstitial H (3−), interstitial H (2−), Na on H (2−), Na on H (−), Mg on Ni (4−), Mg on Ni (3−), Ni on Mg (4−), Ni on Mg (3−), Ni on H (2−), H on Na (4−), H on Na (3−), H on Ni (3−) and H on Ni (2−) are left out, since each doesn't hold that charge here, and gives electrons to the conduction band or to distant atoms. The H vacancy (2−) is left out, since it gave no energy, so a limit may in truth lie deeper in the gap. Whether a defect holds a charge was tested only in PBEsol or r²SCAN, so a state that is left out might be held with the Fermi level between r²SCAN's band edge and HSE06's. The p-type limit lies beyond r²SCAN's own band edge, so such a state could pin the Fermi level sooner. A hole or an electron in a wide orbital that is made of a band's own states is taken to move with that band's edge from r²SCAN to HSE06. The formation energies above include that change, which is 2.15 eV for Ni on H (3+), 0.09 eV for Mg on H (3−, spin 1), 0.09 eV for Mg on H (2−, spin 1/2) and 0.19 eV for Ni on H (3−)."]}, "run_times": {"this_property": ["Our DFT code, r²SCAN single point (44 atoms, 24 k-points): 22 s on 4 vCPUs (AMD EPYC).", "Our DFT code, HSE06 single point with band energies (44 atoms, 30 k-points, bands at 3 k-points): 2.3 min on 32 vCPUs (AMD EPYC).", "Our DFT code, r²SCAN single point with band energies (44 atoms, 54 k-points, bands at 4 k-points): 10 s on 16 vCPUs (AMD EPYC).", "Our DFT code, r²SCAN DFPT Γ-point phonons, permittivity and Born charges with their ground state (44 atoms, 36 k-points, further k-points of its own for the field's response): 2.5 min on 16 vCPUs (AMD EPYC).", "pydefect, finite-size charge corrections, 333 runs: 2 to 4 s each on 4 vCPUs (AMD EPYC), summing to 14 min.", "Its runs, timed or not, include those on the perfect crystal, and any on an element, but not those behind its hull of competing phases."]}}